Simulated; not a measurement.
{"formula": "KPbNiF6", "space_group": "P312", "property": "magnetic ground state among collinear orders", "method": {"name": "r²SCAN+U (U = 2.4 eV on Ni)", "program": "dft", "known_error": "On oxides and halides with a U in our tests, it told rightly whether a magnet has a net moment or is an antiferromagnet in 158 of 184, missed measured ordered moments by 0.3 μB on average, and gave an order to 10 of 11 that really have none. Its competing phases and elements may have used any of our builds. Put on one zero, their energies agreed within 0.13 meV per atom in nine of ten, but about one magnetic run in fifty ended in another state."}, "notes": ["The moments are spins alone, and a site's is that within a sphere whose radius is about 0.4 of its atom's shortest bond.", "The values with spin–orbit coupling rest on a further run, with no atom moved and the spins started along c. All the others leave it out.", "In our tests on five chlorides and bromides, the gap in r²SCAN with a U was up to 1.5 eV too narrow. We have tested no fluoride, whose gap may be several eV too narrow."], "caution": "Some of these results are doubtful; see the notes after them.", "values": {"magnetic_order": "antiferromagnetic", "kind_of_order_is_decided_in_this_method": true, "net_moment_μB_per_formula_unit": 0.0, "site_moments_μB": {"Pb": [0.17, -0.17], "Ni": [1.78, -1.78], "F": [0.13, -0.13]}, "with_spin_orbit": {"sizes_of_spin_moments_μB": {"Pb": 0.17, "Ni": 1.78}}, "without_it_on_the_same_k_points": {"sizes_of_spin_moments_μB": {"Pb": 0.17, "Ni": 1.78}}, "list_of_orders": [{"order": "the ground state's order (spins opposed in all of the Ni–Ni pairs at 5.58 Å and none at 5.69 Å)", "energy_meV_per_magnetic_atom": -1.9}, {"order": "parallel spins", "energy_meV_per_magnetic_atom": 0}, {"order": "spins opposed in all of the Ni–Ni pairs at 5.58 Å and 2/3 at 5.69 Å", "energy_meV_per_magnetic_atom": 3.4}, {"order": "spins opposed in half of the Ni–Ni pairs at 5.58 Å and 2/3 at 5.69 Å", "energy_meV_per_magnetic_atom": 3.8}]}, "structure": {"cell": {"a": 5.692, "c": 5.578}, "sites": [["K", "1a", 0, 0, 0], ["Pb", "1d", "1/3", "2/3", 0.5], ["Ni", "1f", "2/3", "1/3", 0.5], ["F", "6l", 0.3845, 0.0332, 0.2972]], "relaxed_in": "r²SCAN+U (U = 2.4 eV on Ni)", "starting_structure": "a calculated one from the Alexandria database"}, "ground_state": {"method": "r²SCAN+U", "program": "dft", "energy_above_hull_meV_per_atom": 118}, "notes_on_the_results": {"notes": ["By their coarse meshes of k-points, the list's energies can be several meV off.", "Spins are opposed in all of the Ni–Ni pairs at 5.58 Å and in none at 5.69 Å. The spins form alternating (001) layers, 5.6 Å apart.", "This is the lowest state found from six collinear starts. The list's distances and energies, per Ni, are from rougher runs with fewer k-points, on the structure relaxed from parallel spins. With the full k-points, and relaxed only where that promised a gain, this state lies 1.9 meV per Ni below parallel spins. Relaxing this order promised next to no gain, so its structure is the one to which the parallel start relaxed. The list leaves out further states, from +4.2 up.", "The electrons with a U may settle in several states, and this is the lowest that a search found in this cell."]}}